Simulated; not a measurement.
{"formula": "Cs2NaBiCl6", "space_group": "R-3", "property": "band gap", "method": {"name": "HSE06, without phonons or spin–orbit coupling, but for the values that name the coupling", "program": "dft", "known_error": "In our tests on 56 compounds of Tl, Pb or Bi, HSE06 without spin–orbit coupling missed the measured gap by 0.5 eV on average, and was usually too wide."}, "notes": ["HSE06's band edges were sought on its k-mesh, at points where the ground state's bands lie at or near their edges, and where its own levels pointed to a narrower gap. So a place that symmetry doesn't fix is usually taken from those bands, and is only rough.", "The change that spin–orbit coupling makes to the gap is from HSE06 made self-consistent with it.", "In our tests on 16 gaps under 4 eV, HSE06 with the coupling was 0.2 eV narrower than measured on average, and it can be 1 eV narrower in an ionic crystal.", "Coordinates of k are in the reciprocal axes of the conventional cell."], "structure": {"cell": {"a": 7.629, "c": 18.562}, "sites": [["Cs", "6c", 0, 0, 0.2497], ["Na", "3a", 0, 0, 0], ["Bi", "3b", 0, 0, 0.5], ["Cl", "18f", 0.0008, 0.4783, 0.2501]], "relaxed_in": "r²SCAN+rVV10", "starting_structure": "a calculated one from the Open Quantum Materials Database"}, "values": {"band_gap_eV": 4.7, "gap_type": "indirect", "valence_top_at": "near k = (0.49, −0.27, 1.43)", "conduction_bottom_at": "zone-boundary point k = (0, 0, 1.5)", "least_direct_gap_eV": 4.86, "least_direct_gap_at": "zone-boundary point k = (0, 0, 1.5)", "band_gap_with_spin_orbit_eV": 3.73, "least_direct_gap_with_spin_orbit_eV": 4.02}, "measured": ["The measured optical gap is 3.4 eV, below an exciton's absorption peak at 325 nm, at an unstated temperature, by optical absorption, on a film, for the crystal whose published structure has space group Fm-3m (Tran et al., Inorganic Chemistry, 2024).", "A measured optical gap includes the effect of vibrations, which usually narrow it, by as much as 1 eV in the widest gaps. The exciton's binding lowers it too, and only some calculations include that. It can lie above a calculated one where the gap is indirect or forbidden, or where it is read from a Tauc plot, which depends on the kind of transition that is assumed.", "Measured on Cs2NaBiCl6 (Fm-3m): optical gap 3.1 eV (powder, diffuse reflectance).", "Measured on Cs2NaBiCl6 (Fm-3m): optical gap 3.42 eV (UV-vis absorption)."], "ground_state": {"method": "r²SCAN+rVV10", "program": "dft", "energy_above_hull_meV_per_atom": 0, "band_gap_eV": 4.19, "band_gap_with_spin_orbit_eV": 3.21, "magnetic_order": "none"}, "run_times": {"this_property": ["HSE06 single point with band energies, 2 runs (10 atoms, 16 k-points, bands at 3 k-points): 18 to 20 s each on 16 vCPUs (Intel Xeon).", "HSE06+SOC single point with band energies (10 atoms, 16 k-points, bands at 3 k-points): 2.2 min on 16 vCPUs (Intel Xeon).", "Together these used 46 vCPU-minutes."]}}